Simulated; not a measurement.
{"material": "amorphous Nd₂O₃ on monolayer MoTe₂", "family": "amorphous insulators on monolayer channels", "design": {"channel": "MoTe2", "host": "Nd", "guest": null, "share": 0.5, "nitrogen": 0}, "what": "one periodic stack of amorphous Nd₂O₃ and monolayer MoTe₂, with two interfaces", "formula": "Mo12Nd50H8O79Te24", "method": "A stack is periodic, with one perfect trigonal prismatic sheet of 12 formula units between the two faces of a film of the insulator. The film was melted and quenched alone by the learned potential PET-MAD, with every mass set to 25 u, and four hydrogens on each face, which extra anions balance (two H₂O in an oxide). Restraints kept it within 21 Å, the anions apart, and each hydrogen on an anion near its face. That potential, with D3's dispersion, laid the sheet on the film and set the stack's height. Then r²SCAN+rVV10 relaxed its atoms for up to about eight steps at Γ, and r²SCAN at one other k-point lined up the sheet and the film's middle by the potentials at their atoms. The insulator's edges are medians over 6 cells of the glass alone, which PET-MAD quenched and r²SCAN relaxed. They are from PBE0 with 1/ε∞ of exact exchange, in one snapshot of PET-MAD's zero-point and 300 K vibrations. The sheet is cut from the 2H crystal, as r²SCAN+rVV10 relaxes that. Its edges are the free sheet's in HSE06, each moved as spin–orbit coupling moves r²SCAN's. The code is our DFT code, but for the crystal, the spin–orbit shifts and the glass's ε∞, which are VASP's.", "check_against_measurements": {"summary": "This method failed its check, against 20 barriers for holes by photoemission on MoS₂ and WS₂ of one or more layers. A change of insulator was 1.31 eV off (root mean square), where 0.5 was allowed and predicting no change gives 1.28. The values were 1.0 eV off, and the worst, one each of TiO₂ and ZnO, 2.5 eV. Three changes of channel on silica were 0.95 eV off, against 0.57. Six conduction edges by internal photoemission were from 0.4 eV too low to 1.4 eV too high. These figures are from before hydrogen was tethered to the anions in the melt. The channel's gap, which the barrier for electrons subtracts, is unchecked, as are the density, the permittivity and the bonds.", "properties": {}}, "known_limit": "Where our DFT code holds a lanthanide's 4f shell in the core, it uses pslibrary's PAW files with an added f projector. That projector was set by agreement with VASP, so a repeat in VASP isn't wholly independent.", "caveats": ["The barriers rest on the dipoles of the film's faces, which the potential and the assumed amount of hydrogen set, and the standard errors leave that out. The potential feels no long-range field, and nothing keeps a film unpolarised. So a stack's barriers are for the film's middle, between faces whose own can differ by 2 eV. An insulator that is grown on a sheet may meet it quite differently, and its screening of the sheet's gap isn't included.", "A stack has a gap if r²SCAN gives it over 0.3 eV at its one k-point. The others are averaged in, and the mean is unsound if they are the majority.", "The learned potential treated Nd as La. DFT has Nd with its 4f shell in the core, so the edges leave out any 4f levels.", "By our own rule, a cell is partly crystallised if its cations' strongest Bragg peak is over half a perfect crystal's. Glassy ones have 0.15 to 0.4 of it, and some lie between.", "The hybrid's gaps of these glasses can miss those of real films by about 2 eV either way. Silica's is 9.9 eV against a measured 8.9 (Afanas'ev and Stesmans, 2000).", "The quick quench leaves defects in some films, such as molecules of water, or silicon with under four anions."], "this_stack": {"electron_barrier_ev": 3.451, "hole_barrier_ev": 0.128, "r2scan_gap_at_one_k_point_ev": 0.329}, "mean_of_all_stacks": {"electron_barrier_ev": 2.948, "hole_barrier_ev": 0.632, "percent_with_a_gap": 93.75}, "partly_crystallised": false, "strongest_bragg_peak_of_the_cations": 0.358, "closest_pair_across_without_hydrogen": {"atoms": "Te–O", "angstrom": 3.18}, "hydrogens_on_no_anion": 0, "quench_ps": 15.3, "structure_from_learned_potential": {"lattice_angstrom": [[12.271, 0.0, 0.0], [-6.135, 10.627, 0.0], [0.0, 0.0, 26.011]], "sites_fractional": [["Mo", 0.1612, 0.6486, 0.0678], ["Te", 0.8275, 0.3155, 0.0014], ["Te", 0.825, 0.3172, 0.1383], ["Mo", 0.3285, 0.9855, 0.0672], ["Te", 0.9946, 0.6511, 0.9996], ["Te", 0.9954, 0.6509, 0.137], ["Mo", 0.1617, 0.1508, 0.0691], ["Te", 0.8279, 0.8192, 0.9994], ["Te", 0.8293, 0.8171, 0.1393], ["Mo", 0.3209, 0.4776, 0.0695], ["Te", 0.9905, 0.1512, 0.0029], ["Te", 0.9961, 0.1515, 0.1388], ["Mo", 0.4953, 0.8185, 0.0687], ["Te", 0.1595, 0.4815, 0.9988], ["Te", 0.1613, 0.4851, 0.1396], ["Mo", 0.4954, 0.3175, 0.068], ["Te", 0.1594, 0.9834, 0.9994], ["Te", 0.1613, 0.9835, 0.137], ["Mo", 0.6682, 0.6507, 0.0694], ["Te", 0.3265, 0.3161, 0.9991], ["Te", 0.3283, 0.3154, 0.1379], ["Mo", 0.8262, 0.9816, 0.0702], ["Te", 0.4939, 0.6455, 0.0046], ["Te", 0.4953, 0.6462, 0.1359], ["Mo", 0.6591, 0.1494, 0.0683], ["Te", 0.329, 0.8162, 0.9984], ["Te", 0.327, 0.8182, 0.1346], ["Mo", 0.8278, 0.4838, 0.0685], ["Te", 0.495, 0.1514, 0.9981], ["Te", 0.4933, 0.1501, 0.1374], ["Mo", 0.9928, 0.8176, 0.0687], ["Te", 0.6627, 0.4843, 0.9985], ["Te", 0.6625, 0.4814, 0.1374], ["Mo", 0.9952, 0.3204, 0.0706], ["Te", 0.6609, 0.9819, 0.9994], ["Te", 0.6613, 0.9857, 0.137], ["Nd", 0.0494, 0.4705, 0.7509], ["O", 0.013, 0.2105, 0.5168], ["Nd", 0.3147, 0.9528, 0.8235], ["O", 0.5411, 0.425, 0.6743], ["Nd", 0.9212, 0.6126, 0.8574], ["Nd", 0.6474, 0.4102, 0.2905], ["Nd", 0.896, 0.4686, 0.6102], ["Nd", 0.2447, 0.5194, 0.6161], ["O", 0.0945, 0.5634, 0.4376], ["O", 0.5447, 0.1972, 0.2987], ["O", 0.222, 0.494, 0.7049], ["O", 0.471, 0.5948, 0.3811], ["Nd", 0.6004, 0.9257, 0.8439], ["O", 0.5399, 0.2771, 0.464], ["O", 0.311, 0.5507, 0.2837], ["O", 0.4543, 0.6205, 0.6484], ["O", 0.2663, 0.414, 0.4443], ["O", 0.1145, 0.2671, 0.6282], ["O", 0.0798, 0.5207, 0.5609], ["Nd", 0.5531, 0.8918, 0.4012], ["O", 0.6103, 0.9256, 0.6874], ["O", 0.5185, 0.117, 0.6391], ["Nd", 0.7351, 0.1745, 0.7005], ["O", 0.6554, 0.0834, 0.461], ["O", 0.6568, 0.4683, 0.3735], ["O", 0.7636, 0.8843, 0.8098], ["O", 0.7318, 0.1252, 0.8722], ["O", 0.7703, 0.5674, 0.5788], ["O", 0.64, 0.8108, 0.4616], ["Nd", 0.6267, 0.1452, 0.5548], ["O", 0.8253, 0.4027, 0.4331], ["O", 0.3662, 0.4446, 0.5642], ["O", 0.2955, 0.1899, 0.3984], ["Nd", 0.9434, 0.23, 0.8488], ["O", 0.096, 0.1366, 0.8909], ["O", 0.4122, 0.4882, 0.8205], ["O", 0.3552, 0.733, 0.4387], ["Nd", 0.0955, 0.1335, 0.7037], ["Nd", 0.4356, 0.205, 0.6963], ["Nd", 0.907, 0.7849, 0.6115], ["O", 0.9185, 0.9411, 0.5485], ["Nd", 0.3171, 0.6291, 0.8375], ["Nd", 0.2212, 0.2324, 0.5648], ["O", 0.1848, 0.0991, 0.4943], ["Nd", 0.7519, 0.5017, 0.7284], ["O", 0.378, 0.8369, 0.8645], ["O", 0.9248, 0.2126, 0.4176], ["Nd", 0.4048, 0.837, 0.7246], ["O", 0.4181, 0.3505, 0.3063], ["O", 0.402, 0.992, 0.5392], ["Nd", 0.5416, 0.827, 0.6065], ["Nd", 0.3215, 0.1122, 0.3199], ["O", 0.1426, 0.9197, 0.3477], ["Nd", 0.293, 0.9523, 0.613], ["Nd", 0.751, 0.8596, 0.716], ["O", 0.5301, 0.7202, 0.884], ["Nd", 0.246, 0.8234, 0.3778], ["Nd", 0.9028, 0.1162, 0.5997], ["O", 0.4222, 0.0272, 0.3882], ["O", 0.7003, 0.0031, 0.5591], ["O", 0.8545, 0.2671, 0.7815], ["Nd", 0.9586, 0.9369, 0.8447], ["O", 0.3695, 0.6862, 0.5511], ["Nd", 0.0737, 0.7881, 0.7321], ["O", 0.3383, 0.7964, 0.6413], ["O", 0.9484, 0.594, 0.774], ["Nd", 0.4535, 0.396, 0.4046], ["Nd", 0.2426, 0.5411, 0.3783], ["O", 0.6885, 0.8307, 0.3475], ["O", 0.835, 0.7309, 0.8747], ["Nd", 0.5352, 0.6781, 0.2979], ["Nd", 0.9248, 0.5713, 0.3769], ["O", 0.6405, 0.5891, 0.2501], ["O", 0.7166, 0.4817, 0.8242], ["Nd", 0.8079, 0.0179, 0.4782], ["O", 0.0522, 0.1299, 0.7929], ["O", 0.8671, 0.7147, 0.3415], ["O", 0.1363, 0.4086, 0.8256], ["O", 0.2576, 0.127, 0.6339], ["Nd", 0.0196, 0.8783, 0.4874], ["O", 0.8206, 0.3831, 0.3253], ["Nd", 0.6389, 0.6347, 0.8338], ["Nd", 0.6494, 0.2247, 0.3998], ["O", 0.7993, 0.1274, 0.2544], ["Nd", 0.2583, 0.2821, 0.8271], ["Nd", 0.5714, 0.5446, 0.604], ["O", 0.8733, 0.6714, 0.4529], ["O", 0.7079, 0.7662, 0.6285], ["O", 0.4049, 0.1784, 0.852], ["O", 0.7941, 0.3531, 0.5352], ["O", 0.3301, 0.935, 0.2617], ["O", 0.5259, 0.0298, 0.7918], ["O", 0.0994, 0.8164, 0.5652], ["O", 0.3046, 0.2768, 0.7422], ["Nd", 0.4256, 0.5163, 0.7273], ["O", 0.9745, 0.9028, 0.6971], ["Nd", 0.5705, 0.028, 0.276], ["O", 0.5021, 0.8138, 0.2365], ["Nd", 0.7264, 0.4777, 0.4922], ["O", 0.0811, 0.8537, 0.82], ["O", 0.6828, 0.0823, 0.3485], ["Nd", 0.6665, 0.2544, 0.8275], ["Nd", 0.8984, 0.2467, 0.3318], ["Nd", 0.2096, 0.7164, 0.5115], ["O", 0.2153, 0.6985, 0.7748], ["O", 0.4157, 0.8084, 0.327], ["O", 0.9441, 0.9649, 0.4193], ["O", 0.1224, 0.332, 0.3418], ["Nd", 0.3548, 0.0787, 0.4662], ["O", 0.8872, 0.4003, 0.8758], ["O", 0.8793, 0.4038, 0.6934], ["Nd", 0.2352, 0.3275, 0.2724], ["O", 0.2893, 0.9606, 0.7288], ["O", 0.8011, 0.2272, 0.6172], ["O", 0.58, 0.5444, 0.4753], ["O", 0.1332, 0.6338, 0.3269], ["O", 0.9323, 0.651, 0.6692], ["Nd", 0.9675, 0.921, 0.3308], ["Nd", 0.2674, 0.703, 0.259], ["O", 0.6289, 0.281, 0.7418], ["O", 0.8818, 0.0824, 0.6893], ["O", 0.4744, 0.7254, 0.7766], ["Nd", 0.9694, 0.3755, 0.4839], ["Nd", 0.7181, 0.7037, 0.4081], ["O", 0.6654, 0.6385, 0.7465], ["Nd", 0.4336, 0.6084, 0.4853], ["Nd", 0.1147, 0.2004, 0.4293], ["O", 0.1929, 0.8605, 0.4577], ["O", 0.1427, 0.1195, 0.2884], ["H", 0.834, 0.1444, 0.2203], ["H", 0.7129, 0.6482, 0.2306], ["H", 0.2982, 0.9521, 0.2306], ["H", 0.5289, 0.811, 0.202], ["H", 0.524, 0.7122, 0.9209], ["H", 0.1147, 0.1392, 0.927], ["H", 0.872, 0.3814, 0.9121], ["H", 0.4114, 0.1869, 0.8889]]}, "structure_after_r2scan": {"lattice_angstrom": [[12.271, 0.0, 0.0], [-6.135, 10.627, 0.0], [0.0, 0.0, 26.011]], "sites_fractional": [["Mo", 0.124, 0.6287, 0.0651], ["Te", 0.775, 0.2958, 0.9934], ["Te", 0.7731, 0.296, 0.1376], ["Mo", 0.2595, 0.9462, 0.0653], ["Te", 0.9422, 0.6298, 0.0016], ["Te", 0.9415, 0.6297, 0.128], ["Mo", 0.1253, 0.1291, 0.0658], ["Te", 0.7749, 0.7966, 0.992], ["Te", 0.7759, 0.7966, 0.138], ["Mo", 0.2578, 0.4455, 0.0663], ["Te", 0.9405, 0.1299, 0.0039], ["Te", 0.9421, 0.1292, 0.1283], ["Mo", 0.442, 0.8124, 0.0652], ["Te", 0.1085, 0.4619, 0.9931], ["Te", 0.108, 0.4635, 0.1384], ["Mo", 0.4427, 0.3133, 0.0655], ["Te", 0.1086, 0.9619, 0.993], ["Te", 0.1081, 0.9616, 0.1377], ["Mo", 0.6268, 0.6298, 0.0656], ["Te", 0.2761, 0.2974, 0.9937], ["Te", 0.2757, 0.2957, 0.1383], ["Mo", 0.7589, 0.9463, 0.0655], ["Te", 0.4409, 0.6276, 0.0044], ["Te", 0.4427, 0.6287, 0.1282], ["Mo", 0.6236, 0.1303, 0.0641], ["Te", 0.2756, 0.7954, 0.9923], ["Te", 0.2752, 0.7947, 0.1369], ["Mo", 0.7597, 0.4476, 0.065], ["Te", 0.4405, 0.1298, 0.0018], ["Te", 0.4421, 0.1301, 0.1279], ["Mo", 0.9415, 0.8121, 0.0649], ["Te", 0.609, 0.4636, 0.9925], ["Te", 0.6096, 0.4629, 0.1379], ["Mo", 0.9418, 0.3131, 0.0662], ["Te", 0.6083, 0.9622, 0.9921], ["Te", 0.6095, 0.9675, 0.1361], ["Nd", 0.0601, 0.4765, 0.7465], ["O", 0.0329, 0.2174, 0.5188], ["Nd", 0.319, 0.9512, 0.8181], ["O", 0.5531, 0.4299, 0.673], ["Nd", 0.9251, 0.6186, 0.8513], ["Nd", 0.666, 0.4189, 0.3026], ["Nd", 0.9074, 0.4772, 0.6084], ["Nd", 0.2611, 0.5192, 0.6152], ["O", 0.1104, 0.5635, 0.444], ["O", 0.5647, 0.2034, 0.3038], ["O", 0.2375, 0.5022, 0.7044], ["O", 0.4839, 0.5977, 0.386], ["Nd", 0.6083, 0.9297, 0.8381], ["O", 0.5525, 0.2845, 0.4632], ["O", 0.3253, 0.5542, 0.289], ["O", 0.4687, 0.6265, 0.6467], ["O", 0.2875, 0.4208, 0.4478], ["O", 0.1286, 0.2696, 0.6292], ["O", 0.0907, 0.5226, 0.5637], ["Nd", 0.5766, 0.8955, 0.4062], ["O", 0.6266, 0.9377, 0.6848], ["O", 0.5424, 0.1275, 0.6424], ["Nd", 0.7448, 0.1819, 0.6941], ["O", 0.6687, 0.0819, 0.4653], ["O", 0.6772, 0.4867, 0.3822], ["O", 0.7739, 0.8894, 0.8053], ["O", 0.7475, 0.1282, 0.8696], ["O", 0.7836, 0.575, 0.5773], ["O", 0.6586, 0.814, 0.4643], ["Nd", 0.6456, 0.1488, 0.5558], ["O", 0.8409, 0.4075, 0.4349], ["O", 0.3804, 0.4467, 0.5655], ["O", 0.3049, 0.1956, 0.4004], ["Nd", 0.9575, 0.2342, 0.8405], ["O", 0.0716, 0.135, 0.8871], ["O", 0.4251, 0.5004, 0.8149], ["O", 0.371, 0.7344, 0.4397], ["Nd", 0.1093, 0.1359, 0.7], ["Nd", 0.4519, 0.2132, 0.6954], ["Nd", 0.916, 0.7873, 0.612], ["O", 0.933, 0.947, 0.5491], ["Nd", 0.3343, 0.6408, 0.8256], ["Nd", 0.2357, 0.2366, 0.5671], ["O", 0.1994, 0.1053, 0.4973], ["Nd", 0.7647, 0.5085, 0.7261], ["O", 0.3878, 0.8388, 0.8628], ["O", 0.9345, 0.2149, 0.4232], ["Nd", 0.4252, 0.8595, 0.7199], ["O", 0.4397, 0.3565, 0.3148], ["O", 0.4256, 0.0267, 0.5407], ["Nd", 0.5546, 0.8297, 0.6066], ["Nd", 0.3444, 0.117, 0.3265], ["O", 0.1719, 0.9252, 0.3529], ["Nd", 0.3083, 0.9639, 0.6106], ["Nd", 0.7617, 0.8675, 0.7121], ["O", 0.546, 0.73, 0.8815], ["Nd", 0.2739, 0.832, 0.3866], ["Nd", 0.9185, 0.1235, 0.6004], ["O", 0.4413, 0.0371, 0.3913], ["O", 0.715, 0.005, 0.5615], ["O", 0.8619, 0.2712, 0.776], ["Nd", 0.9718, 0.9435, 0.8347], ["O", 0.3801, 0.6877, 0.5515], ["Nd", 0.086, 0.7892, 0.7286], ["O", 0.3616, 0.817, 0.638], ["O", 0.9623, 0.5967, 0.7705], ["Nd", 0.4678, 0.399, 0.4113], ["Nd", 0.2569, 0.5427, 0.384], ["O", 0.6986, 0.8318, 0.3519], ["O", 0.8471, 0.7446, 0.8727], ["Nd", 0.549, 0.6772, 0.3045], ["Nd", 0.9469, 0.5808, 0.3823], ["O", 0.6614, 0.5937, 0.2578], ["O", 0.7271, 0.4925, 0.8204], ["Nd", 0.8262, 0.0165, 0.4837], ["O", 0.0608, 0.143, 0.788], ["O", 0.8864, 0.7205, 0.3426], ["O", 0.147, 0.4184, 0.822], ["O", 0.2739, 0.1327, 0.6348], ["Nd", 0.0407, 0.8857, 0.4912], ["O", 0.8429, 0.3963, 0.3288], ["Nd", 0.6532, 0.652, 0.8271], ["Nd", 0.6647, 0.2223, 0.4077], ["O", 0.8065, 0.1369, 0.258], ["Nd", 0.2629, 0.2926, 0.8202], ["Nd", 0.5861, 0.5514, 0.6031], ["O", 0.8943, 0.6796, 0.4547], ["O", 0.7194, 0.7705, 0.6275], ["O", 0.3447, 0.1502, 0.8507], ["O", 0.8009, 0.3573, 0.5354], ["O", 0.3574, 0.9456, 0.2623], ["O", 0.5365, 0.0407, 0.7903], ["O", 0.1127, 0.8236, 0.5684], ["O", 0.3166, 0.2833, 0.7392], ["Nd", 0.4411, 0.5173, 0.7229], ["O", 0.9876, 0.9062, 0.6969], ["Nd", 0.5859, 0.03, 0.2853], ["O", 0.5236, 0.812, 0.2406], ["Nd", 0.7423, 0.4848, 0.4913], ["O", 0.0892, 0.852, 0.8154], ["O", 0.7011, 0.0859, 0.3557], ["Nd", 0.6944, 0.2627, 0.8197], ["Nd", 0.9081, 0.251, 0.3385], ["Nd", 0.219, 0.7101, 0.5139], ["O", 0.2328, 0.7142, 0.7688], ["O", 0.4412, 0.8241, 0.3306], ["O", 0.964, 0.9712, 0.424], ["O", 0.1315, 0.3301, 0.3487], ["Nd", 0.3666, 0.0879, 0.4674], ["O", 0.9, 0.4111, 0.8726], ["O", 0.8921, 0.4101, 0.6904], ["Nd", 0.2556, 0.3293, 0.2861], ["O", 0.3024, 0.9678, 0.7263], ["O", 0.8232, 0.2374, 0.6139], ["O", 0.595, 0.5493, 0.4799], ["O", 0.1588, 0.648, 0.3356], ["O", 0.9409, 0.6531, 0.6679], ["Nd", 0.0006, 0.9311, 0.3394], ["Nd", 0.2949, 0.7173, 0.2694], ["O", 0.6444, 0.2897, 0.7386], ["O", 0.8966, 0.0855, 0.6869], ["O", 0.4997, 0.7498, 0.7728], ["Nd", 0.9766, 0.376, 0.4881], ["Nd", 0.7358, 0.7063, 0.411], ["O", 0.6774, 0.6463, 0.7416], ["Nd", 0.4508, 0.6141, 0.4863], ["Nd", 0.1281, 0.2084, 0.4356], ["O", 0.2132, 0.8662, 0.4636], ["O", 0.1635, 0.1174, 0.2894], ["H", 0.8436, 0.1174, 0.2295], ["H", 0.7484, 0.6606, 0.2573], ["H", 0.3259, 0.9706, 0.2333], ["H", 0.5484, 0.796, 0.2077], ["H", 0.5182, 0.7113, 0.9165], ["H", 0.0779, 0.1331, 0.924], ["H", 0.8732, 0.3789, 0.9069], ["H", 0.361, 0.1602, 0.8872]]}, "definitions": "The barrier for holes is the channel's valence edge less the insulator's, and that for electrons is the insulator's conduction edge less the channel's. By our own rule, the glass's valence edge passes over one filled level for every 20 anions, which in oxides usually puts it 0.2 to 0.7 eV under the highest, and with nitrogen can put it further. Its conduction edge passes over up to as many empty levels that are spread over fewer than ten atoms.", "run_times": ["r²SCAN and HSE06 on the channel in our DFT code, 2 runs (3 to 12 atoms): 17 to 235 s each on 16 vCPUs (AMD EPYC, Intel Xeon).", "melt, quench and vibrations of the glass with PET-MAD, 6 runs (95 atoms): 1,860 to 2,078 s each on 4 vCPUs (AMD EPYC).", "r²SCAN relaxation of the glass in our DFT code, 6 runs (95 atoms): 143 to 691 s each on 16 vCPUs (AMD EPYC, Intel Xeon).", "levels of the glass in our DFT code, once with HSE06 and twice with dielectric-dependent PBE0, 6 runs (95 atoms): 255 to 420 s each on 16 vCPUs (AMD EPYC, Intel Xeon).", "melt and quench of the film with PET-MAD, 16 runs (137 atoms): 1,646 to 2,741 s each on 4 vCPUs (AMD EPYC).", "relaxation of the sheet on the film with PET-MAD and D3, 16 runs (173 atoms): 263 to 683 s each on 4 vCPUs (AMD EPYC, Intel Xeon).", "r²SCAN+rVV10 relaxation of the stack in our DFT code, 16 runs (173 atoms): 135 to 342 s each on 16 vCPUs (AMD EPYC, Intel Xeon)."]}